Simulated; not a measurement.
{"formula": "SrMgZnF6", "space_group": "P-31c", "property": "Seebeck coefficient against doping and temperature", "of": {"carriers": "electrons"}, "method": {"name": "Boltzmann equation at a constant relaxation time, on r²SCAN's bands with spin–orbit coupling", "program": "The DFT code and BoltzTraP2 26.3.1", "known_error": "In our only tests with gaps over 1 eV in r²SCAN, on three oxides and TiCoSb, whose gaps reach 2.2 eV, it fell short of all 14 measured coefficients, typically by a third. Our checks add no k-points between the lines that a note describes, so a value can occasionally be off by several times what they show, above all where many bands cross near an edge, as in a supercell."}, "notes": ["Each mass is that of one parabolic band with as many electrons and the same conductivity or Seebeck coefficient.", "The values without an axis are for grains of all orientations side by side.", "While one sign of carrier conducts, the coefficient depends on how the relaxation time changes with energy, and not on its length. The second set of values has scattering in proportion to the density of states, which in doped crystals missed measurements by more, nearly always falling short, and sometimes had the wrong sign.", "The highest power factor is sought among the dopings of 10¹⁷ to 10²¹ per cm³ that give the coefficient the carriers' own sign, and leave the Fermi level within 0.5 eV of the gap.", "Doping only moves the Fermi level in the static crystal's bands, which is crude at 10²¹ per cm³. Phonon drag and polarons are left out, and whether the crystal can be so doped or so heated isn't calculated.", "The remaining notes are on the crystal's structure and ground state.", "The gap of a halide in r²SCAN is typically 25 to 35% too narrow, by our tests."], "values": {"net_doping_per_cm3": [1e+18, 1e+19, 1e+20, 1e+21], "seebeck_coefficient_microvolt_per_K": {"300 K": [-417, -225, -75, null], "600 K": [-507, -311, -133, null], "900 K": [-560, -363, -177, null]}, "seebeck_coefficient_with_scattering_by_density_of_states_microvolt_per_K": {"300 K": [-372, -184, null, null], "600 K": [-461, -266, -98, null], "900 K": [-512, -316, -136, null]}, "seebeck_coefficient_by_axis_microvolt_per_K": {"a": {"300 K": [-417, -225, -75, null], "600 K": [-507, -311, -133, null], "900 K": [-560, -363, -177, null]}, "c": {"300 K": [null, null, null, null], "600 K": [-507, -310, -134, null], "900 K": [-560, -363, -177, null]}}, "conductivity_over_relaxation_time_1e18_per_ohm_m_s": {"300 K": [0.051, 0.5, 4.9, null], "600 K": [0.05, 0.5, 4.9, null], "900 K": [0.049, 0.49, 4.8, null]}, "conductivity_over_relaxation_time_by_axis_1e18_per_ohm_m_s": {"a": {"300 K": [0.052, 0.51, 5.0, null], "600 K": [0.051, 0.51, 5.0, null], "900 K": [0.05, 0.5, 4.9, null]}, "c": {"300 K": [null, null, 4.7, null], "600 K": [0.048, 0.48, 4.7, null], "900 K": [0.047, 0.47, 4.6, null]}}, "fermi_level_above_the_conduction_band_bottom_eV": {"300 K": [-0.06, 0.01, 0.14, null], "600 K": [-0.17, -0.05, 0.12, null], "900 K": [-0.31, -0.13, 0.09, null]}, "conductivity_mass_in_electron_masses": {"300 K": [0.56, 0.56, 0.57, null], "600 K": [0.57, 0.57, 0.58, null], "900 K": [0.58, 0.58, 0.59, null]}, "seebeck_mass_in_electron_masses": {"300 K": [0.55, 0.55, 0.56, null], "600 K": [0.55, 0.55, 0.56, null], "900 K": [0.56, 0.56, 0.56, null]}, "highest_power_factor_over_relaxation_time_1e10_W_per_m_K2_s": {"300 K": 3.1, "600 K": null, "900 K": 16}, "doping_at_that_power_factor_per_cm3": {"300 K": 4e+19, "600 K": null, "900 K": 2e+20}, "seebeck_coefficient_at_that_power_factor_microvolt_per_K": {"300 K": -132, "600 K": null, "900 K": -132}, "gap_of_these_bands_eV": 6.13}, "structure": {"cell": {"a": 5.268, "c": 10.397}, "sites": [["Sr", "2b", 0, 0, 0], ["Mg", "2c", "1/3", "2/3", 0.25], ["Zn", "2d", "2/3", "1/3", 0.25], ["F", "12i", 0.0065, 0.3696, 0.1439]], "relaxed_in": "r²SCAN", "starting_structure": "a calculated one from the Alexandria database"}, "ground_state": {"method": "r²SCAN", "program": "dft", "energy_above_hull_meV_per_atom": 17, "magnetic_order": "none"}, "notes_on_the_results": {"notes": ["The bands have a gap of 6.13 eV, against a gap of 6.14 eV without spin–orbit coupling.", "Within 0.3 eV of their bottom, the conduction bands have minima at Γ (one valley).", "The sums count the calculated bands' states within 1.2 eV of the band edges, with BoltzTraP2's limit on the Fermi function's argument (fd._FD_XMAX) set to 60. For the second set, our script finds the mean squared velocity at each energy in bins of 0.005 meV, on up to eight randomly shifted k-meshes.", "BoltzTraP2 interpolated the bands from 150 k-points that symmetry leaves distinct, and misses further points near the edges by about 1 meV. The crystal's lattice planes lie up to 10.4 Å apart, so each k-point near a band edge was put on a line of 16 across the zone, at right angles to those planes. As a check, the sums were repeated with lines of half as many, and with a Fourier series that is smoother from one line to the next, each time with other random shifts. That changes the given tables of Seebeck coefficients and conductivities by 5% or less, with a coefficient's size taken as at least 86 μV/K and at most 500. Any that it changes by over 5%, or doesn't give, is null, as is an axis's coefficient wherever its conductivity is. So is any mass or power factor that rests on one, or itself changes by over 10%, or whose best doping isn't settled.", "A Seebeck coefficient is also null where the Fermi level would lie over 0.5 eV beyond the gap, which wasn't calculated."]}, "run_times": {"this_property": ["r²SCAN+SOC single point with band energies, 2 runs (18 atoms, 48 k-points): 13 s (bands at 28 k-points) and 17 s (bands at 40 k-points) on 16 vCPUs (AMD EPYC).", "r²SCAN+SOC single point with band energies (18 atoms, 48 k-points, bands at 112 k-points): 69 s on 16 vCPUs (Intel Xeon).", "BoltzTraP2, band interpolation and Boltzmann transport, 3 runs (18 atoms, 10 bands): from 17 s (150 irreducible k-points) to 20 s (78 irreducible k-points) on 4 vCPUs (AMD EPYC), summing to 55 s.", "BoltzTraP2, band interpolation and search for valleys (18 atoms, 10 bands, 44 irreducible k-points): 2 s on 4 vCPUs (AMD EPYC).", "Together these used 30 vCPU-minutes."]}}